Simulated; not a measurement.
{"formula": "Ce4Mo4Al7C3", "space_group": "P-1", "property": "Bader charges", "method": {"name": "r²SCAN, with Bader's analysis of the density", "program": "our DFT code", "known_error": "In our tests on over 100 crystals, our DFT code's and VASP's mean charges of an element differed by 0.01 e in the median, and by about 0.3 e at most, in perchlorates, where our DFT code's match a calculation with all the electrons."}, "notes": ["Sites are numbered by element in the order of the structure's list, and are given only where an element's atoms differ by 0.05 e or more.", "A Bader charge is not an oxidation state: in a salt it's usually smaller, and in an alloy it also counts how the atoms share the space.", "Our own script averages the atoms' charges, and gives any maximum of the density on a bond between two like atoms of a non-metal or metalloid to those atoms.", "Electrons between the atoms, as in an electride, count as an atom's unless the density has a maximum there.", "The remaining notes are on the crystal's structure and ground state.", "r²SCAN leaves the 4f electron of trivalent Ce at the Fermi level, which can make an insulator a metal. A partly filled 4f shell has several states in r²SCAN, and a calculation can end in one that is up to 0.1 eV per atom above the lowest.", "r²SCAN can give a metal moments that are too large, or that the real one lacks, and can choose the wrong order."], "caution": "The crystal's structure or ground state is in some doubt; see the notes after the results.", "structure": {"cell": {"a": 5.556, "b": 5.592, "c": 11.664, "alpha": 81.25, "beta": 85.92, "gamma": 60.23}, "sites": [["Ce", "2i", 0.3336, 0.3515, 0.9608], ["Ce", "2i", 0.3414, 0.4529, 0.6476], ["Mo", "2i", 0.0104, 0.8558, 0.4076], ["Mo", "2i", 0.3284, 0.2087, 0.4136], ["Al", "1a", 0, 0, 0], ["Al", "2i", 0.1657, 0.1015, 0.209], ["Al", "2i", 0.1672, 0.5921, 0.2074], ["Al", "2i", 0.3378, 0.9041, 0.791], ["C", "1g", 0, 0.5, 0.5], ["C", "2i", 0.3257, 0.8458, 0.5003]], "relaxed_in": "r²SCAN", "starting_structure": "a calculated one from the Open Quantum Materials Database"}, "values": {"mean_charges_e": {"Ce": 1.2, "Mo": 0.5, "Al": -0.32, "C": -1.5}, "charges_of_unlike_sites_e": {"Ce1": 0.99, "Ce2": 1.4, "Mo1": 0.46, "Mo2": 0.54, "Al1": -0.59, "Al2": -0.25, "Al3": -0.3, "Al4": -0.29}, "mean_basin_volumes_Å3": {"Ce": 20.7, "Mo": 15.9, "Al": 18.9, "C": 10.6}}, "ground_state": {"method": "r²SCAN", "program": "our DFT code", "energy_above_hull_meV_per_atom": 0, "magnetic_order": "ferromagnetic", "kind_of_order_is_decided_in_this_method": false}, "notes_on_the_results": {"notes": ["The remaining notes are on the crystal's structure and ground state.", "The magnetic order is undecided, since the lowest states are too close to rank with confidence."]}, "run_times": {"this_property": ["Our DFT code, r²SCAN single point with Bader charges (18 atoms, 360 k-points, spin-polarised): 10 min on 16 vCPUs (AMD EPYC)."]}}